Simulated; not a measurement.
{"formula": "MoMnNi2P4", "space_group": "Pmm2", "property": "magnetic moments under pressure", "method": {"name": "r²SCAN, from cells of slightly less and more volume with the shape and atoms relaxed, at 0 K", "program": "dft", "known_error": "In our tests of r²SCAN on three strongly magnetic metals, the net moment's fall with pressure was within 12% of the measured one in two of them, but three times too small in YFe₂, and in 29 crystals whose d ln m/d ln V was 1 or more, another meta-GGA found no magnetic order in half, and typically differed by a factor of two in the rest."}, "notes": ["The remaining notes are on the crystal's structure and ground state.", "r²SCAN can give a metal moments that are too large, or that the real one lacks, and can choose the wrong order."], "values": {"log_moment_slope_with_log_volume": 3.28, "hydrostatic_bulk_modulus_GPa": 163}, "structure": {"cell": {"a": 3.329, "b": 10.843, "c": 5.753}, "sites": [["Mo", "1a", 0, 0, 0], ["Mo", "1c", 0.5, 0, 0.496], ["Mn", "1b", 0, 0.5, 0.0219], ["Mn", "1d", 0.5, 0.5, 0.4727], ["Ni", "2g", 0, 0.255, 0.9898], ["Ni", "2h", 0.5, 0.2567, 0.5054], ["P", "2g", 0, 0.1442, 0.3324], ["P", "2g", 0, 0.3876, 0.6652], ["P", "2h", 0.5, 0.1407, 0.8304], ["P", "2h", 0.5, 0.366, 0.1637]], "relaxed_in": "r²SCAN", "starting_structure": "a calculated one from the Open Quantum Materials Database"}, "ground_state": {"method": "r²SCAN", "program": "dft", "energy_above_hull_meV_per_atom": 54, "magnetic_order": "antiferromagnetic"}, "notes_on_the_results": {"notes": ["With 2% less and more volume (steps of 0.02 in ln V), and the shape and atoms relaxed, in the same magnetic order, the pressure changes by +3.44 and −3.07 GPa, which is a bulk modulus of 163 GPa. Each 1% of volume changes a by 0.36%, b by 0.29% and c by 0.35%.", "The integral of the spin density's size, which is 0.36 μB per atom, changes by −6.45% when squeezed and by +6.67% when stretched, so d ln m/d ln V is 3.28.", "The remaining notes are on the crystal's structure and ground state.", "The crystal's relaxation began in space group P-6m2 with 8 atoms in the primitive cell, and didn't keep that symmetry.", "Against the structure on which the magnetic orders were first compared, the lowest one's relaxation shifts atoms by up to 0.14 Å."]}, "run_times": {"this_property": ["r²SCAN relaxation in a fixed cell, 6 runs (32 atoms, 264 k-points, spin-polarised): from 2.1 min to 9.9 min (both of those: 4 steps) on 16 vCPUs, summing to 34 min."]}}